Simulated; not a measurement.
{"formula": "Sr2VN3", "space_group": "C2/c", "property": "point defect", "of": {"defect": "C on N's site", "site": ["N", "4e", 0, 0.5516, 0.25]}, "method": {"name": "HSE06 supercell at one k-point, with the atoms held where r²SCAN left them after a search in PBEsol, and corrected for its size", "program": "VASP 6.6.1, with our DFT code for the band gap and the permittivities, and pydefect 0.10.1 for the correction", "known_error": "Only two deep acceptors' levels were checked, which were 0.06 and 0.13 eV deeper than measured."}, "notes": ["Each charge's spin was chosen at a k-point that splits degenerate levels, and in PBEsol unless another came close there, so a higher one may be the true one. Only the nearest neighbours are listed, so longer bonds may be left out.", "The remaining notes are on the crystal's structure and ground state.", "The gap in r²SCAN is typically 20 to 30% too narrow, by our tests."], "caution": "Some of these results are doubtful; see the notes after them.", "structure": {"cell": {"a": 5.703, "b": 10.987, "c": 12.296, "beta": 90.75}, "sites": [["Sr", "8f", 0.2456, 0.1109, 0.4228], ["Sr", "8f", 0.2464, 0.1973, 0.8539], ["V", "8f", 0.2449, 0.4978, 0.3359], ["N", "4e", 0, 0.0237, 0.25], ["N", "4e", 0, 0.5516, 0.25], ["N", "8f", 0.2239, 0.3399, 0.3666], ["N", "8f", 0.2394, 0.0894, 0.0467]], "relaxed_in": "r²SCAN", "starting_structure": "a calculated one from the Materials Project"}, "values": {"host_band_gap_eV": 2.54, "stable_charges": [1, 0, -1], "transition_levels": [{"charges": "+1/0", "above_valence_band_eV": 0.46, "below_conduction_band_eV": 2.08}, {"charges": "0/-1", "above_valence_band_eV": 0.86, "below_conduction_band_eV": 1.67}]}, "ground_state": {"method": "r²SCAN", "program": "our DFT code", "energy_above_hull_meV_per_atom": 0, "magnetic_order": "none"}, "notes_on_the_results": {"notes": ["Charges from +1 to −1 were calculated, in a supercell of 72 atoms whose images lie 10.2 Å apart. There, at one mean-value k-point, away from Γ, VASP relaxed twelve defect structures with PBEsol, and then, with r²SCAN, the best at each charge that the defect held. A relaxation stops, often at its first step in the second functional, once it is predicted to gain under 4 meV more in the first or 8 meV in the second, and that gain is counted. One that runs out of steps may have up to 50 meV left. The size correction (after Kumagai and Oba) uses a static permittivity of 15 to 25 by axis. Of three sites it is on the one that is lowest at a charge of −1, by 0.02 and 0.54 eV in PBEsol. Its other charges were started only there, and on another site its levels may differ. Of the four sites that N has, only three were calculated.", "VASP then ran HSE06 on four of the defect's structures and on the perfect cell, with the atoms held. Those are the states that were stable in r²SCAN or might become so, and the hybrid hasn't tested any other charge. The valence-band top is the perfect cell's highest level, moved by r²SCAN's step from its k-point to the true top, and the gap of 2.5 eV is HSE06's by our DFT code.", "As the Fermi level rises through the gap, the defect's charge goes from +1 to 0, then −1. (+1/0) lies 0.46 eV above the valence-band top and 2.08 eV below the conduction-band bottom. (0/−1) lies 0.86 eV above the valence-band top and 1.67 eV below the conduction-band bottom.", "Counting from the valence-band top, the study from r²SCAN's energies, in the same gap, has (+1/0) at 0.58 eV; (0/−1) at 0.83 eV. Not all of that study's levels are settled.", "At a charge of −1, it has 2 V at 1.89 Å and 2 Sr at 2.68 Å, where N had 2 V at 1.84 Å and 2 Sr at 2.67 Å. At a charge of 0, with one unpaired electron, it has 2 V at 1.88 Å, where N had 2 V at 1.84 Å. At a charge of +1, with two unpaired electrons and 43% of the atoms' spin on one C and two V, it has 2 V at 1.90 Å, where N had 2 V at 1.84 Å.", "HSE06 often makes so wide a gap too narrow, by a few tenths of an eV or, in the widest, by over 2 eV, so levels may lie further from one edge or both than is given, and one just inside the true gap may be missed."]}, "run_times": {"this_property": ["Our DFT code, r²SCAN single point (24 atoms, 30 k-points): 16 s on 4 vCPUs (AMD EPYC).", "Our DFT code, HSE06 single point with band energies (24 atoms, 30 k-points, bands at 5 k-points): 4.6 min on 16 vCPUs (AMD EPYC).", "Our DFT code, r²SCAN single point with band energies (24 atoms, 75 k-points, bands at 4 k-points): 12 s on 16 vCPUs (AMD EPYC).", "Our DFT code, r²SCAN DFPT Γ-point phonons, permittivity and Born charges with their ground state (24 atoms, 48 k-points, further k-points of its own for the field's response): 99 s on 16 vCPUs (AMD EPYC).", "pydefect, finite-size charge corrections, 22 runs: 2 to 6 s each on 4 vCPUs, summing to 61 s.", "Its runs, timed or not, include those on the perfect crystal, and the semilocal search for the defect's structures."]}}